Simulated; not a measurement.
{"formula": "TlPdF3", "space_group": "Pm-3m", "property": "band gap", "method": {"name": "HSE06, without phonons or spin–orbit coupling", "program": "dft", "known_error": "In our one test on a magnet of a 4d or 5d metal HSE06's gap was about 2 eV wider than the measured one, and in 44 magnetic insulators of 3d metals it missed by 0.7 eV on average."}, "notes": ["Whether the gap is direct is judged in the zone of the magnetic cell, which is twice as large as the crystal's primitive cell and folds its bands.", "Excitations within a partly filled d shell can absorb light far below this gap.", "Spin–orbit coupling, which is left out, may change this gap.", "The remaining notes are on the crystal's structure and ground state.", "r²SCAN can choose the wrong magnetic order, or give one to a crystal that really has none."], "values": {"band_gap_eV": 3.45, "gap_type": "indirect", "least_direct_gap_eV": 3.59, "band_gap_with_spin_orbit_eV": null}, "structure": {"cell": {"a": 4.3}, "sites": [["Tl", "1a", 0, 0, 0], ["Pd", "1b", 0.5, 0.5, 0.5], ["F", "3c", 0, 0.5, 0.5]], "relaxed_in": "r²SCAN", "starting_structure": "a calculated one from the Materials Project"}, "ground_state": {"method": "r²SCAN", "program": "dft", "energy_above_hull_meV_per_atom": 0, "band_gap_eV": 1.75, "band_gap_with_spin_orbit_eV": 1.68, "magnetic_order": "antiferromagnetic"}, "notes_on_the_results": {"notes": ["HSE06 with spin–orbit coupling isn't set up here for magnets. The change that the coupling makes in r²SCAN would leave a gap of 3.38 eV, but what it does to this partly filled shell there needn't hold in HSE06."]}, "run_times": {"this_property": ["HSE06 single point with band energies (10 atoms, 4×4×4 k-mesh, bands at 1 k-point, spin-polarised): 9 s on 16 vCPUs (AMD EPYC)."]}}